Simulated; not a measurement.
{"material": "amorphous Al₇₂Ti₁₉Mg₉ oxide", "family": "silicate glasses and oxynitrides", "design": {"base": "Al", "second": "Mg", "second_percent": 9, "third": "Ti", "third_percent": 19, "fourth": null, "fourth_percent": 0, "nitrogen": 0}, "nominal_atomic_percent": {"Al": 28.24, "Mg": 3.53, "O": 60.78, "Ti": 7.45}, "method": "One cell of this glass, which learned potentials quenched from the melt and DFT then relaxed. One cell's values scatter about the glass's. Springs kept the hot anions from pairing. So fast a quench leaves more disorder than a real glass has, and the composition may really crystallise or unmix. VASP then calculated the cells in r²SCAN+rVV10 at one k-point, without spin. A learned potential proposes how the ions follow a strain or a field, and directions in which it slides are pinned. That can leave one cell's modulus a fifth too high. The moduli are Voigt's averages, an upper bound. Neighbours are counted within 1.32 times the cation's usual distance to its three nearest anions, and their means are over the cations. The mean bond length averages each kind of bond's median. The formation energy is from the elements' crystals and molecules, with no correction. The electrons' responses are plain r²SCAN's. The spectrum is of independent electrons on a finer mesh, with the empty bands raised by HSE06's shift. Tauc's line is fitted where α is 30,000 to 200,000 per cm, and no gap is given where it ends well below the cells' lowest transitions. The index is at 633 nm, from ε∞ in a finite field, with that spectrum's dispersion.", "check_against_measurements": {"summary": "Against measurements on dense films and bulk glasses of oxides and oxynitrides, this method's mean error, and its root-mean-square error in a change, were: density 1% low and 5% (45 cases); Young's modulus 18% low and 21% (29 cases); index 1% high and 3% (34 cases); dielectric constant κ 3% low and 37% (76 cases); Tauc gap 13% low and 23% (31 cases, and 1 with no value). Over amorphous materials of all sorts, they were 1% high and 2% for 50 bond lengths, and 1% high and 13% for 53 coordination numbers. No formation energy or thermal conductivity was compared.", "properties": {"density": {"bar": "met", "least_change_taken_as_resolved": "12%"}, "Young's modulus": {"bar": "missed, with an error in a change of 21% (23% among films), against a bar of 11% and 64% for predicting no change", "least_change_taken_as_resolved": "26%"}, "refractive index": {"bar": "missed, with an error in a change of 4.1% among films, against a bar of 3.5% and 19% for predicting no change", "least_change_taken_as_resolved": "7%"}, "dielectric constant κ": {"bar": "missed, with an error in a change of 37% (45% among films), against a bar of 15% and 90% for predicting no change", "least_change_taken_as_resolved": "45%"}, "Tauc gap": {"bar": "missed, with an error in a change of 23%, against a bar of 9% and 39% for predicting no change", "least_change_taken_as_resolved": "26%"}, "mean bond length": {"bar": "missed, with an error in a change of 2.7% among films, against a bar of 2% and 22% for predicting no change", "least_change_taken_as_resolved": "4%"}, "mean coordination number": {"bar": "missed, with an error in a change of 13% (15% among films), against a bar of 10% and 69% for predicting no change", "least_change_taken_as_resolved": "17%"}}}, "atoms_in_the_cell": {"Al": 28, "Mg": 3, "O": 61, "Ti": 8}, "density_g_per_cm3": 3.246, "youngs_modulus_gpa": 129.249, "mean_coordination": 4.795, "mean_bond_length_angstrom": 1.866, "formation_energy_ev_per_atom": -3.221, "static_dielectric_constant": 10.157, "refractive_index": 1.823, "tauc_gap_ev": 4.355, "bulk_modulus_gpa": 102.829, "shear_modulus_gpa": 50.077, "electronic_dielectric_constant": 3.226, "hse06_gap_between_levels_at_gamma_ev": 4.142, "failures": [], "structure_from_the_learned_potential": {"cubic_cell_side_angstrom": 10.391, "positions_angstrom": {"Al": [[1.219, 2.18, 0.096], [5.114, 1.986, 2.125], [0.039, 0.787, 4.059], [1.805, 8.979, 4.518], [4.621, 8.704, 3.422], [0.654, 3.645, 4.98], [8.206, 1.311, 2.088], [9.537, 8.702, 2.573], [6.595, 3.556, 6.035], [9.03, 1.117, 9.451], [8.5, 5.684, 4.496], [7.749, 0.67, 6.228], [7.469, 4.341, 1.537], [0.747, 4.571, 7.783], [8.666, 5.693, 7.195], [6.186, 4.686, 8.975], [2.935, 1.359, 7.563], [4.875, 1.372, 5.046], [0.974, 9.635, 0.136], [2.995, 5.399, 9.121], [3.596, 7.352, 6.548], [6.1, 8.975, 5.625], [1.013, 7.7, 7.514], [9.168, 8.405, 5.435], [5.485, 4.702, 3.332], [2.985, 8.095, 9.571], [3.648, 0.647, 10.068], [9.102, 4.08, 9.852]], "Mg": [[4.712, 6.532, 0.732], [2.329, 1.591, 2.611], [2.755, 6.066, 3.507]], "O": [[5.465, 8.61, 1.847], [1.589, 0.561, 6.839], [5.444, 0.263, 10.056], [4.774, 8.013, 9.554], [4.51, 5.917, 2.612], [4.174, 1.976, 3.582], [9.525, 0.822, 5.577], [2.876, 6.943, 8.096], [6.477, 0.823, 2.223], [6.641, 1.859, 5.44], [2.784, 9.57, 0.135], [9.456, 6.936, 9.915], [7.355, 3.913, 10.143], [0.418, 2.473, 3.676], [2.48, 1.883, 9.23], [5.287, 4.084, 4.942], [0.07, 8.646, 4.224], [2.132, 8.282, 6.134], [8.549, 1.131, 7.789], [1.423, 3.297, 1.466], [0.641, 3.263, 6.622], [7.969, 8.524, 1.471], [0.238, 6.169, 7.106], [0.03, 0.088, 9.176], [1.712, 0.238, 3.98], [1.032, 0.764, 1.104], [2.3, 4.215, 4.561], [8.115, 0.689, 0.436], [1.185, 8.215, 9.237], [0.374, 8.369, 1.324], [2.997, 8.109, 3.57], [8.624, 7.299, 3.403], [3.766, 1.615, 1.124], [3.848, 2.156, 6.292], [5.892, 3.56, 2.042], [3.703, 6.015, 5.489], [4.644, 5.122, 9.693], [2.73, 6.675, 0.269], [5.121, 8.119, 6.841], [9.379, 4.926, 1.017], [7.185, 8.96, 9.433], [3.868, 10.386, 8.256], [8.019, 4.541, 5.852], [9.956, 2.557, 9.922], [7.309, 6.121, 8.473], [9.254, 0.132, 2.883], [10.028, 4.846, 4.102], [6.806, 6.247, 0.928], [7.208, 5.324, 3.238], [8.575, 3.006, 2.231], [6.34, 10.221, 7.033], [10.062, 8.839, 6.938], [4.906, 9.993, 4.675], [8.46, 6.88, 5.865], [1.239, 5.019, 9.518], [1.1, 5.812, 2.162], [5.876, 3.799, 7.559], [9.343, 4.442, 8.225], [2.737, 4.444, 7.573], [7.779, 9.46, 5.273], [5.978, 7.771, 4.186]], "Ti": [[10.329, 0.272, 7.242], [5.463, 9.352, 8.427], [7.774, 7.251, 9.935], [6.604, 9.848, 0.76], [6.934, 7.305, 2.608], [3.533, 4.212, 5.915], [0.796, 6.539, 0.531], [0.039, 4.051, 2.336]]}}, "structure_relaxed_by_dft": {"cubic_cell_side_angstrom": 10.381, "positions_angstrom": {"Al": [[1.229, 2.185, 0.095], [5.107, 1.994, 2.124], [0.04, 0.794, 4.057], [1.804, 8.974, 4.52], [4.614, 8.692, 3.413], [0.642, 3.642, 4.977], [8.203, 1.312, 2.1], [9.523, 8.69, 2.576], [6.587, 3.545, 6.033], [9.025, 1.113, 9.447], [8.489, 5.687, 4.491], [7.743, 0.677, 6.223], [7.465, 4.335, 1.544], [0.741, 4.57, 7.775], [8.645, 5.687, 7.187], [6.181, 4.653, 8.978], [2.937, 1.357, 7.555], [4.868, 1.363, 5.04], [0.975, 9.633, 0.145], [2.994, 5.385, 9.112], [3.598, 7.339, 6.543], [6.102, 8.96, 5.619], [1.015, 7.697, 7.507], [9.165, 8.401, 5.444], [5.478, 4.707, 3.338], [2.991, 8.089, 9.56], [3.655, 0.641, 10.055], [9.093, 4.069, 9.845]], "Mg": [[4.703, 6.512, 0.723], [2.33, 1.595, 2.611], [2.739, 6.07, 3.489]], "O": [[5.46, 8.611, 1.837], [1.594, 0.55, 6.831], [5.45, 0.265, 10.025], [4.78, 7.999, 9.548], [4.509, 5.927, 2.612], [4.166, 1.981, 3.581], [9.515, 0.835, 5.574], [2.881, 6.931, 8.092], [6.47, 0.828, 2.219], [6.629, 1.855, 5.421], [2.784, 9.559, 0.137], [9.444, 6.935, 9.896], [7.348, 3.892, 10.143], [0.415, 2.477, 3.667], [2.483, 1.879, 9.22], [5.281, 4.089, 4.947], [0.071, 8.633, 4.227], [2.137, 8.274, 6.131], [8.538, 1.127, 7.786], [1.428, 3.304, 1.461], [0.637, 3.253, 6.62], [7.955, 8.52, 1.475], [0.24, 6.168, 7.094], [0.029, 0.078, 9.171], [1.711, 0.244, 3.986], [1.035, 0.772, 1.107], [2.286, 4.211, 4.541], [8.119, 0.685, 0.449], [1.184, 8.199, 9.235], [0.366, 8.367, 1.321], [2.988, 8.103, 3.56], [8.62, 7.276, 3.387], [3.766, 1.608, 1.121], [3.847, 2.15, 6.283], [5.881, 3.566, 2.047], [3.689, 6.009, 5.474], [4.64, 5.102, 9.685], [2.731, 6.67, 0.269], [5.127, 8.101, 6.835], [9.355, 4.921, 1.016], [7.186, 8.954, 9.423], [3.855, 10.359, 8.247], [8.004, 4.538, 5.843], [9.956, 2.552, 9.91], [7.285, 6.102, 8.47], [9.247, 0.126, 2.889], [10.012, 4.843, 4.101], [6.797, 6.235, 0.921], [7.199, 5.323, 3.234], [8.569, 3.006, 2.239], [6.328, 10.216, 7.025], [10.057, 8.84, 6.939], [4.897, 9.976, 4.67], [8.448, 6.879, 5.864], [1.236, 5.022, 9.507], [1.089, 5.814, 2.146], [5.898, 3.747, 7.572], [9.333, 4.449, 8.222], [2.736, 4.437, 7.561], [7.779, 9.454, 5.279], [5.98, 7.768, 4.177]], "Ti": [[10.322, 0.287, 7.235], [5.464, 9.344, 8.417], [7.755, 7.241, 9.919], [6.609, 9.846, 0.759], [6.923, 7.296, 2.594], [3.516, 4.208, 5.895], [0.793, 6.553, 0.509], [0.047, 4.063, 2.331]]}}, "run_times": ["melt and quench on the learned potential PET-MAD-S 1.6 (with VASP's single points, to correct its pressure), 6 runs (97 to 100 atoms): 2,871 to 7,190 s each on 4 vCPUs (AMD EPYC, Intel Xeon).", "r²SCAN+rVV10 relaxation in VASP, 6 runs (97 to 100 atoms): 343 to 1,206 s each on 16 vCPUs (AMD EPYC, Intel Xeon).", "r²SCAN response to a field in VASP, 4 runs (99 to 100 atoms): 580 to 1,589 s each on 16 vCPUs (AMD EPYC, Intel Xeon).", "r²SCAN+rVV10 force constants in VASP, 4 runs (99 to 100 atoms): 494 to 685 s each on 16 vCPUs (AMD EPYC).", "r²SCAN+rVV10 elastic constants in VASP, 6 runs (97 to 100 atoms): 590 to 1,050 s each on 16 vCPUs (AMD EPYC).", "HSE06 levels in VASP, 4 runs (99 to 100 atoms): 133 to 196 s each on 16 vCPUs (AMD EPYC).", "r²SCAN optical spectrum in VASP, 4 runs (99 to 100 atoms): 324 to 632 s each on 16 vCPUs (AMD EPYC, Intel Xeon)."]}